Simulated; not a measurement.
{"formula": "Ti5MoN6", "space_group": "C2/m", "property": "dilute substitutional solute", "of": {"solute": "Ta"}, "method": {"name": "r²SCAN supercell, relaxed in a fixed cell and corrected for its strain", "program": "dft", "known_error": "In pure non-magnetic metals, plain r²SCAN missed 22 measured heats of solution by 0.13 eV on average and up to 0.5, 32 changes of volume by 0.6 Å³ and up to 3.8, with transition metals' the worst, and 18 bindings with a vacancy by 0.07 eV and up to 0.2, and all three heats at saturation were 0.3 to 0.7 eV too high; no compound was checked."}, "notes": ["One atom of Ta took the place of one of Mo or Ti or N in a supercell of 96 atoms that repeats every 10.4 Å, and the atoms were relaxed in the fixed cell. Each of six unlike sites was calculated.", "An element's sites are numbered in the order in which the structure lists them."], "values": {"replaces": "Mo", "heat_of_solution_from_its_element_eV": -1.61, "chemical_potential_of_the_replaced_atom_for_that_heat_from_its_element_eV": 0.0, "heat_of_solution_at_saturation_eV": 0.04, "change_of_volume_Å3_per_solute_atom": 1.8}, "structure": {"cell": {"a": 5.202, "b": 9.015, "c": 5.184, "beta": 109.38}, "sites": [["Ti", "2a", 0, 0, 0], ["Ti", "4g", 0, 0.3382, 0], ["Ti", "4h", 0, 0.166, 0.5], ["Mo", "2d", 0, 0.5, 0.5], ["N", "4i", 0.2423, 0, 0.7541], ["N", "8j", 0.2438, 0.1721, 0.2453]], "relaxed_in": "r²SCAN", "starting_structure": "a calculated one from the Alexandria database"}, "ground_state": {"method": "r²SCAN", "program": "dft", "energy_above_hull_meV_per_atom": 34, "magnetic_order": "none"}, "notes_on_the_results": {"notes": ["Its heat of solution on Mo is −1.61 eV, counted from bcc Ta (space group Im-3m), so dissolving it gives off heat. By these energies the host lies above a mixture of other phases, and so can't grow in equilibrium. The conditions that those would set stand in for its growth, with a chemical potential, counted from the element at 0 K, of 0.00 eV for Mo. The heat would be −1.20 eV on Ti3, −1.16 eV on Ti2, −1.14 eV on Ti1, 9.47 eV on N1 and 9.60 eV on N2. At saturation the heat on Mo is 0.04 eV, with chemical potentials, counted from the elements at 0 K, of −1.64 eV for Ta and 0.00 eV for Mo, in equilibrium with elemental Mo, solid Mo₅N₆ (structure by analogy), solid TiN from the Materials Project and solid TiTa₉N₁₂ from our own calculations. That heat depends on how stable solid Mo₅N₆ and solid TiTa₉N₁₂ really are, for which only a predicted structure was used. The higher the heat at saturation, the less dissolves. The host lies 34 meV per atom above its competing phases of other formulas, and is taken as level with them for the chemical potentials, which is a convention: setting them by the host and some of those phases could move a heat by many times that much.", "With the Ta on Mo, relaxing moves the nearest atoms: 6 N by 0.04 Å inwards. The Ta stays on the site, and as nearest neighbours has 6 N at 2.14 Å. By the cell's stress and the host's bulk modulus, each atom of Ta would swell the crystal by 1.8 Å³, or 19% of a mean atom's volume. The Ta has next to no moment.", "On Ti3 the Ta would change the volume by +3.2 Å³, and has 6 N at 2.11 to 2.19 Å. On Ti2 it would change the volume by +3.1 Å³, and has 6 N at 2.11 to 2.19 Å. On Ti1 it would change the volume by +2.8 Å³, and has 6 N at 2.11 to 2.19 Å. On N1 it would change the volume by +19.5 Å³, ends 1.02 Å off the site, and has 3 N at 2.16 to 2.22 Å and 3 Ti at 2.28 to 2.36 Å.", "No site between the atoms was calculated. Each cell was relaxed again after the Ta had been pushed 0.3 Å off its place, so that no symmetry could hold it. That lowered the cell's energy by 0.07 eV for the lone Ta on Ti3, 0.07 eV for the lone Ta on Ti2 and 0.06 eV for the lone Ta on Ti1, and the results above are for those forms. A lower form may still have been missed. Zero-point motion and the entropy of vibrations are left out."]}, "run_times": {"this_property": ["Choice of a supercell: 2 s on 16 vCPUs (AMD EPYC).", "r²SCAN single point (12 atoms, 1,440 k-points): 25 s on 4 vCPUs (AMD EPYC).", "r²SCAN single point, 28 runs: from 23 s (12 atoms, 1,440 k-points) to 14 min (96 atoms, 180 k-points) on 16 vCPUs, summing to 2.4 h.", "r²SCAN relaxation in a fixed cell, 21 runs (96 atoms, 3×3×3 k-mesh): from 39 s (6 steps) to 8.4 min (11 steps) on 16 vCPUs, summing to 74 min.", "Together these used 59 vCPU-hours.", "Its runs, timed or not, include those on the perfect crystal, but not any shared ones behind its elements' energies and its competing phases."]}}